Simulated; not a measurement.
{"formula": "Sc6Mg5Ge", "space_group": "Cmmm", "property": "magnetic moments under pressure", "method": {"name": "r²SCAN, from cells of slightly less and more volume with the shape and atoms relaxed, at 0 K", "program": "dft", "known_error": "In our tests of r²SCAN on three strongly magnetic metals, the net moment's fall with pressure was within 12% of the measured one in two of them, but three times too small in YFe₂, and in 29 crystals whose d ln m/d ln V was 1 or more, another meta-GGA found no magnetic order in half, and typically differed by a factor of two in the rest."}, "caution": "The crystal's structure or ground state is in some doubt; see the notes after the results.", "values": {"log_moment_slope_with_log_volume": 1.69, "hydrostatic_bulk_modulus_GPa": 56.1}, "structure": {"cell": {"a": 5.027, "b": 15.135, "c": 6.979}, "sites": [["Sc", "4k", 0, 0, 0.2635], ["Sc", "8n", 0, 0.3422, 0.258], ["Mg", "2b", 0.5, 0, 0], ["Mg", "4i", 0, 0.1693, 0], ["Mg", "4j", 0, 0.1767, 0.5], ["Ge", "2c", 0.5, 0, 0.5]], "relaxed_in": "r²SCAN", "starting_structure": "a guess, made by putting other elements into a known structure and scaling its cell"}, "ground_state": {"method": "r²SCAN", "program": "dft", "energy_above_hull_meV_per_atom": 62, "magnetic_order": "antiferromagnetic", "kind_of_order_is_decided_in_this_method": false}, "notes_on_the_results": {"notes": ["With 2% less and more volume (steps of 0.02 in ln V), and the shape and atoms relaxed, in the same magnetic order, the pressure changes by +1.17 and −1.08 GPa, which is a bulk modulus of 56.1 GPa. Each 1% of volume changes a by 0.34%, b by 0.35% and c by 0.31%.", "The integral of the spin density's size, which is 0.16 μB per atom, changes by −3.22% when squeezed and by +3.55% when stretched, so d ln m/d ln V is 1.69.", "The remaining notes are on the crystal's structure and ground state.", "The magnetic order is undecided, since the lowest states are too close to rank with confidence. Only some starts reach its moments, and DFT often gives such a metal moments that the real one lacks, so this one's may not be real.", "In its magnetic order, a distortion strains the crystal by up to 0.6%, which is averaged out in the structure that is given."]}, "run_times": {"this_property": ["r²SCAN relaxation in a fixed cell, 9 runs (24 atoms, 180 k-points, spin-polarised): from 2.2 min (1 step) to 6.1 min (3 steps) on 16 vCPUs (Intel Xeon), summing to 34 min."]}}